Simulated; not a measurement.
{"formula": "Ti3SiCN", "space_group": "P-3m1", "property": "relaxed structure and formation energy", "method": {"name": "r²SCAN", "program": "dft", "known_error": "On alloys and other crystals with few anions or none in our tests, it missed measured formation enthalpies by 0.05 eV per atom and volumes by 1.5% on average. Its competing phases and elements may have used any of our builds. Put on one zero, their energies agreed within 0.13 meV per atom in nine of ten, but about one magnetic run in fifty ended in another state."}, "notes": ["A learned potential took the relaxation's first steps, and DFT finished it. No distortion of lower symmetry was looked for, except any that an order of spins or orbitals brings, so the crystal may be unstable against one.", "The hull is built from a list of measured and predicted phases of these elements, in the same method. Most of those were relaxed by a learned potential and then loosely by DFT, which in a few left the potential's cell as it was.", "In our tests the cohesive energies of 22 transition metals missed by 0.4 eV per atom on average, and a compound carries its elements' errors in proportion.", "The states at the Fermi level are averaged over about 0.1 eV.", "A label such as Ti1 counts that element's sites, in the structure's order.", "Our list of phases has no other structure of this formula, so none was compared."], "values": {"formation_energy_eV_per_atom": -1.219, "energy_above_hull_meV_per_atom": 51, "cohesive_energy_eV_per_atom": 6.41, "band_gap_eV": 0.0, "states_at_fermi_level_per_eV_per_atom": 0.26, "unenhanced_sommerfeld_coefficient_mJ_per_K2_per_mol_of_atoms": 0.62, "density_g_per_cm3": 4.7, "volume_Å3_per_atom": 11.64, "magnetic_order": "none", "dimensions_of_bonding": 3, "is_polar": false, "nearest_neighbours_Å": {"Ti–C": 2.08, "Ti–N": 2.1, "Ti–Si": 2.66}, "neighbours": {"Ti1": "6 N at 2.13 Å and 12 Ti (6 at 2.96 and 6 at 3.02 Å) [TiN₆ octahedron]", "Ti2": "6 C at 2.17 Å and 12 Ti (6 at 2.98 and 6 at 3.02 Å) [TiC₆ octahedron]", "Ti3": "3 N at 2.10 Å, 3 Si at 2.66 Å and 9 Ti (3 at 2.96 and 6 at 3.02 Å)", "Ti4": "3 C at 2.08 Å, 3 Si at 2.68 Å and 9 Ti (3 at 2.98 and 6 at 3.02 Å)", "Si": "6 Ti (3 at 2.66 and 3 at 2.68 Å)", "C": "6 Ti (3 at 2.08 and 3 at 2.17 Å) [CTi₆ octahedron]", "N": "6 Ti (3 at 2.10 and 3 at 2.13 Å) [NTi₆ octahedron]"}, "shortest_distances_of_other_pairs_Å": {"Si–Si": 3.02}, "lowest_mixture_of_other_formulas": [{"formula": "Ti2CN", "space_group": "I4_1/amd", "share_of_atoms": 0.667, "formation_energy_eV_per_atom": -1.506, "structure_is_from": "our own calculations"}, {"formula": "TiSi", "space_group": "Pnma", "share_of_atoms": 0.333, "formation_energy_eV_per_atom": -0.796, "structure_is_from": "the Materials Project"}], "energy_above_that_mixture_meV_per_atom": 51}, "structure": {"cell": {"a": 3.018, "c": 17.708}, "sites": [["Ti", "1a", 0, 0, 0], ["Ti", "1b", 0, 0, 0.5], ["Ti", "2d", "1/3", "2/3", 0.1352], ["Ti", "2d", "1/3", "2/3", 0.3636], ["Si", "2c", 0, 0, 0.2487], ["C", "2d", "1/3", "2/3", 0.5727], ["N", "2d", "1/3", "2/3", 0.9312]], "relaxed_in": "r²SCAN", "before_relaxation": {"source": "a calculated one from the Open Quantum Materials Database", "space_group": "P-3m1", "cell": {"a": 3.024, "c": 17.728}, "sites": [["Ti", "1a", 0, 0, 0], ["Ti", "1b", 0, 0, 0.5], ["Ti", "2d", "1/3", "2/3", 0.1354], ["Ti", "2d", "1/3", "2/3", 0.3634], ["Si", "2c", 0, 0, 0.249], ["C", "2d", "1/3", "2/3", 0.5724], ["N", "2d", "1/3", "2/3", 0.9306]]}}, "notes_on_the_results": {"notes": ["Through its 0 to 6 C and 0 to 6 N, each Ti shares edges with 3 to 12 Ti, and corners with 6 to 9 Ti (Ti–N/C–Ti 92 to 179°). That count leaves out Si.", "The formation energy is relative to ω-Ti (lower in r²SCAN than its usual form), diamond Si, graphite and N₂ molecules.", "No lower state came from starting with parallel or opposed spins.", "Its electrons could fill whole bands, but these overlap the next by at least 1.28 eV."]}, "run_times": {"relaxation_and_ground_state": ["The learned potential PET-MAD, first guess at the structure, which DFT may not use (12 atoms): 17 s on 4 vCPUs (AMD EPYC).", "r²SCAN single point, 7 runs (12 atoms): from 9 s (288 k-points, light settings) to 21 s (288 k-points, spin-polarised, light settings) on 4 vCPUs (Intel Xeon), summing to 2.0 min.", "r²SCAN single point, 3 runs (24 atoms, 144 k-points, spin-polarised, light settings): 7 to 17 s each on 16 vCPUs, summing to 40 s.", "r²SCAN relaxation (12 atoms, 288 k-points, 6 steps): 10 s on 16 vCPUs (AMD EPYC).", "r²SCAN single point with band energies (12 atoms, 441 k-points, bands at 203 k-points): 23 s on 16 vCPUs (Intel Xeon).", "Together these used 29 vCPU-minutes."]}}